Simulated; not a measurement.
{"series": "Ir(CH2CHCH2)(CO)3* → Ir(CH2CCH2)(CO)3* + H*, on the clean faces of conductors", "what_changes": "the face", "about": "These values are gathered from the members' own records, and the series may have further members that aren't given here. A pair of members is compared in the methods that have both. The methods disagree on it if two put it in opposite orders, each by more than any stated margin, and it's otherwise too close to tell if one is within that margin. Signs are counted likewise. A percentage is null where the mean size is within the margin. Agreement between methods doesn't show that they're right.", "quantities": [{"quantity": "the reaction's energy, in eV", "methods_and_checks": ["Plane-wave PAW DFT. rev-vdW-DF2 made the structures and vibrations, from starts that learned potentials proposed, and r²SCAN+rVV10, optB88-vdW and RPBE are single points on those structures. optB88-vdW is close kin to rev-vdW-DF2, so their agreement shows little, and RPBE has no dispersion, so it binds large fragments too weakly. A star marks what is adsorbed. Each fragment is alone in its cell on a clean face, where a film that grows is crowded and rough. Energies are electronic, with no zero-point energy unless they say so. Against 9 binding energies of H, O and small molecules on Ru, Rh and Ir, derived from measurements, the mean absolute error was 0.33 eV (29% of the mean size) in rev-vdW-DF2, 0.49 (43%) in r²SCAN+rVV10, 0.33 (29%) in optB88-vdW and 0.29 (25%) in RPBE. In rev-vdW-DF2, all of them were too strong. RPBE's error is mostly that of NH₃ and two alkanes, which it binds too weakly or not at all. In rev-vdW-DF2, 7 differences between them of over 0.2 eV (0.61 on average) were 25% off, and 100% had the right sign. So rev-vdW-DF2 missed our pass mark (0.2 eV and 25%, with differences under 50% off and 85% right in sign). Trends between faces are barely tested. No measured case had a halogen, a precursor or a large ligand, or was on Mo or a compound. In all 26 whole reactions that were checked against tabulated enthalpies (of metal halides, carbonyls and RuO₄), all four methods put the way from the gaseous precursor to the film too far uphill, by a mean 1.6 to 1.9 eV a molecule (47% to 57% of the mean size). Their spread doesn't show this error, and how it's shared among the steps is unknown."], "members": [{"member": "Ir(111)", "note": "Ir(CH2CHCH2)(CO)3* has a ligand that touches its Ir only by another atom than the usual C, which is 2.81 Å away. Ir(CH2CHCH2)(CO)3* is 0.35 eV higher in rev-vdW-DF2 in the lowest pose found with no bond past the usual limit.", "rev-vdW-DF2": -0.28, "r²SCAN+rVV10": -0.32, "optB88-vdW": -0.25, "RPBE": -0.18}, {"member": "Ir(211)", "rev-vdW-DF2": -0.54, "r²SCAN+rVV10": -0.64, "optB88-vdW": -0.52, "RPBE": -0.67}, {"member": "IrSi(011)", "rev-vdW-DF2": -0.35, "r²SCAN+rVV10": -0.46, "optB88-vdW": -0.13, "RPBE": -0.09}]}, {"quantity": "the barrier, as the rise from the reactants to the highest of them, the top and the products, in eV"}]}